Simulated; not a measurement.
{"formula": "HgBeS2", "space_group": "I-42d", "property": "lattice thermal conductivity", "of": {"temperature_K": 300}, "method": {"name": "the phonons' Boltzmann equation with three-phonon, four-phonon and isotope scattering, and wave-like tunnelling between branches, on forces from r²SCAN", "program": "The DFT code, phono3py 4.13 and FourPhonon 1.3, with our own scripts for the force constants", "known_error": "In our test of r²SCAN near 300 K on 44 crystals that are bonded in three dimensions, it lay typically 13% above single crystals' measured values and 50% above polycrystals', and one in ten was off by a factor of 2."}, "notes": ["Hg and Be are ordered here on sites with like surroundings, over which a real sample may mix them at random. The conductivity is the ordered model's. Scattering by disorder is left out, so the disordered alloy's may be several times lower, above all where it mixes unlike masses.", "The conductivity is a mean over directions, for the perfect lattice as it is at 0 K, whether or not that survives to this temperature.", "The force constants were fitted to the forces in 140 randomly displaced supercells, with Born charges found by perturbation theory with r²SCAN.", "The strongest bonds set the cubic forces' share, which says little of a loosely held atom.", "The carriers' medians are weighted by the heat that each mode carries, and that of the free path needn't be the product of the other two. These medians follow whichever modes still carry the heat, so more scattering can raise them.", "Branches are counted from the lowest at each wavevector.", "The phonons' mesh has 1,210 wavevectors, and a listed mode's share of the heat is that of all its equivalent wavevectors together. The modes nearest Γ also stand for the longer waves that the mesh misses, so their shares, and those of the lowest frequencies, depend on the mesh. The four-phonon rates are sampled at random, so the lifetime and share of a mode that is scattered mostly that way can be far off.", "Tunnelling between branches is in the conductivity, and is left out of the shares of the heat and of the medians.", "The grains' walls are taken to scatter every phonon. The values by axis within one grain have the bulk crystal's tunnelling.", "Wavevectors q are in the reciprocal axes of the conventional cell.", "The values leave out spin–orbit coupling.", "The remaining notes are on the crystal's structure and ground state.", "The gap in r²SCAN is typically 20 to 30% too narrow, by our tests."], "values": {"conductivity_W_per_m_K": 2.1, "conductivity_by_axis_W_per_m_K": {"a": 2.2, "b": 2.2, "c": 1.9}, "isotopically_pure_conductivity_W_per_m_K": 2.1, "conductivity_in_100_nm_grains_W_per_m_K": 1.5, "conductivity_by_axis_within_one_100_nm_grain_W_per_m_K": {"a": 1.5, "b": 1.5, "c": 1.4}, "frequency_below_which_heat_is_carried_in_100_nm_grains_cm-1": {"50%": 60, "90%": 234}, "percent_of_heat_by_the_lowest_three_branches_in_100_nm_grains": 35, "lattice_thermal_diffusivity_mm2_per_s": 1.1, "isochoric_heat_capacity_MJ_per_m3_K": 1.83, "heat_carriers": {"median_free_path_nm": 23, "median_speed_km_per_s": 2.0, "median_lifetime_ps": 14, "percent_of_heat_capacity_that_carries_half_the_heat": 0.76}, "frequency_below_which_heat_is_carried_cm-1": {"50%": 37, "90%": 193}, "percent_of_heat_by_frequency_cm-1": {"0 to 50": 55, "50 to 100": 15, "100 to 150": 9, "150 to 200": 12, "200 to 250": 4, "250 to 300": 3, "over 300": 3}, "percent_of_heat_by_branch": {"1": 14, "2": 17, "3": 23, "4": 5, "5": 6, "6": 5, "7 to 24": 31}, "modes_that_carry_the_most_heat": [{"branch": 3, "at": "q = (1/11, 0, 0)", "equivalent_wavevectors": 4, "frequency_cm-1": 24, "speed_km_per_s": 4.1, "lifetime_ps": 72, "percent_of_heat": 9.8}, {"branch": 3, "at": "q = (1/11, 0, 1/5)", "equivalent_wavevectors": 8, "frequency_cm-1": 33, "speed_km_per_s": 3.0, "lifetime_ps": 33, "percent_of_heat": 4.5}, {"branch": 2, "at": "q = (1/11, 0, 0)", "equivalent_wavevectors": 4, "frequency_cm-1": 14, "speed_km_per_s": 2.2, "lifetime_ps": 100, "percent_of_heat": 4.1}, {"branch": 3, "at": "q = (0, 0, 1/5)", "equivalent_wavevectors": 2, "frequency_cm-1": 24, "speed_km_per_s": 3.2, "lifetime_ps": 64, "percent_of_heat": 3.3}, {"branch": 1, "at": "q = (1/11, 1/11, 0)", "equivalent_wavevectors": 4, "frequency_cm-1": 16, "speed_km_per_s": 1.9, "lifetime_ps": 120, "percent_of_heat": 2.9}, {"branch": 1, "at": "q = (1/11, 0, 1/5)", "equivalent_wavevectors": 8, "frequency_cm-1": 15, "speed_km_per_s": 1.6, "lifetime_ps": 68, "percent_of_heat": 2.7}, {"branch": 3, "at": "q = (1/11, 1/11, 0)", "equivalent_wavevectors": 4, "frequency_cm-1": 34, "speed_km_per_s": 3.5, "lifetime_ps": 30, "percent_of_heat": 2.6}, {"branch": 1, "at": "q = (1/11, 0, 0)", "equivalent_wavevectors": 4, "frequency_cm-1": 13, "speed_km_per_s": 2.2, "lifetime_ps": 71, "percent_of_heat": 2.6}], "heat_capacity_weighted_anharmonic_linewidth_percent_of_frequency": 3.0, "cubic_forces_at_classical_thermal_displacements_percent_of_harmonic": 20, "four_phonon_percent_of_heat_carrying_phonons_scattering": 24, "tunnelling_percent_of_conductivity": 9}, "structure": {"cell": {"a": 5.481, "c": 10.228}, "sites": [["Hg", "4a", 0, 0, 0], ["Be", "4b", 0, 0, 0.5], ["S", "8d", 0.3182, 0.25, 0.125]], "relaxed_in": "r²SCAN", "starting_structure": "a calculated one from the Alexandria database"}, "ground_state": {"method": "r²SCAN", "program": "dft", "energy_above_hull_meV_per_atom": 45, "magnetic_order": "none"}, "notes_on_the_results": {"notes": ["The conductivity would be 35% higher without four-phonon scattering, and unchanged in the relaxation-time approximation.", "Our own correction for the longest sound waves, which phono3py's mesh samples poorly, gives 13% of the conductivity.", "Tunnelling isn't calculated again for the mean values without four-phonon scattering, with one isotope of each element and in grains, but is held at 0.19 W/(m K).", "By the fitted force constants, the lowest optical mode at Γ is 46 cm⁻¹, moving the atoms mostly perpendicular to c, with 92% of its kinetic energy on Hg; and the lowest mode of the waves that double the cell, at q = (1/2, 0, 1/2), is 32 cm⁻¹, moving the atoms mostly along c, with 97% of its kinetic energy on Hg. Under 40 cm⁻¹ the fit can be off by tens of cm⁻¹, and can hide a weak instability.", "A separate calculation of its harmonic spectrum, by frozen waves, found no imaginary mode at its own wavevectors."]}, "run_times": {"this_property": ["Drawing of randomly displaced supercells: 1 s on 4 vCPUs (AMD EPYC).", "r²SCAN single point, 70 runs: from 6 s (40 atoms, 9 k-points) to 14 s (40 atoms, 12 k-points) on 16 vCPUs (AMD EPYC), summing to 12 min.", "r²SCAN single point, 74 runs: from 10 s (24 atoms, 18 k-points) to 24 s (32 atoms, 12 k-points) on 4 vCPUs (AMD EPYC), summing to 19 min.", "r²SCAN DFPT permittivity and Born charges with their ground state (8 atoms, 5×5×5 k-mesh, further k-points of its own for the field's response): 12 s on 16 vCPUs (AMD EPYC).", "phono3py and FourPhonon, phonon Boltzmann transport with three-phonon scattering and randomly sampled four-phonon processes, after a fit of force constants to given forces (8 atoms, 1,210 three-phonon q-points): 2.9 min on 16 vCPUs (AMD EPYC).", "Together these used 5.2 vCPU-hours."]}}